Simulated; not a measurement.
{"formula": "YAu5", "space_group": "F-43m", "property": "relaxed structure and formation energy", "method": {"name": "r²SCAN", "program": "our DFT code", "known_error": "On alloys and other crystals with few anions or none in our tests, it missed measured formation enthalpies by 0.05 eV per atom and volumes by 1.5% on average. Its competing phases and elements may have used any of our builds. Put on one zero, their energies agreed within 0.13 meV per atom in nine of ten, but about one magnetic run in fifty ended in another state."}, "notes": ["A learned potential took the relaxation's first steps, and DFT finished it. No distortion of lower symmetry was looked for, except any that an order of spins or orbitals brings, so the crystal may be unstable against one.", "The values with spin–orbit coupling rest on a further run, with no atom moved. All the others leave it out. In our tests on six compounds, our DFT code and VASP differed by 0.01 eV per atom on average in the coupling's effect on the formation energy.", "The hull is built from a list of measured and predicted phases of these elements, in the same method. Most of those were relaxed by a learned potential and then loosely by DFT, which in a few left the potential's cell as it was.", "In our tests the cohesive energies of 22 transition metals missed by 0.4 eV per atom on average, and a compound carries its elements' errors in proportion.", "The states at the Fermi level are averaged over about 0.1 eV.", "A label such as Au1 counts that element's sites, in the structure's order.", "The formation energy is relative to hcp Y (ferromagnetic in r²SCAN, unlike the real metal; the moments lower that metal by about 40 meV per Y atom) and fcc Au."], "values": {"formation_energy_eV_per_atom": -0.469, "energy_above_hull_meV_per_atom": 50, "cohesive_energy_eV_per_atom": 4.01, "band_gap_eV": 0.0, "states_at_fermi_level_per_eV_per_atom": 0.49, "unenhanced_sommerfeld_coefficient_mJ_per_K2_per_mol_of_atoms": 1.17, "density_g_per_cm3": 15.28, "volume_Å3_per_atom": 19.45, "magnetic_order": "none", "formation_energy_with_spin_orbit_eV_per_atom": -0.486, "band_gap_with_spin_orbit_eV": 0.0, "states_at_fermi_level_with_spin_orbit_per_eV_per_atom": 0.48, "dimensions_of_bonding": 3, "is_polar": false, "nearest_neighbours_Å": {"Au–Au": 2.74, "Y–Au": 3.22}, "neighbours": {"Y": "16 Au (12 at 3.22 and 4 at 3.36 Å)", "Au1": "12 Au at 3.22 Å and 4 Y at 3.36 Å", "Au2": "9 Au (3 at 2.74, 3 at 2.75 and 3 at 3.22 Å) and 3 Y at 3.22 Å [icosahedron]"}, "lowest_mixture_of_other_formulas": [{"formula": "YAu6", "space_group": "P4_2/ncm", "share_of_atoms": 0.583, "formation_energy_eV_per_atom": -0.448, "structure_is_by_analogy": true}, {"formula": "YAu4", "space_group": "I4/m", "share_of_atoms": 0.417, "formation_energy_eV_per_atom": -0.62, "structure_is_by_analogy": true}], "energy_above_that_mixture_meV_per_atom": 50}, "structure": {"cell": {"a": 7.757}, "sites": [["Y", "4a", 0, 0, 0], ["Au", "4c", 0.25, 0.25, 0.25], ["Au", "16e", 0.6247, 0.6247, 0.6247]], "relaxed_in": "r²SCAN", "before_relaxation": {"source": "a guess, made by putting other elements into a known structure and scaling its cell", "space_group": "F-43m", "cell": {"a": 7.813}, "sites": [["Y", "4a", 0, 0, 0], ["Au", "4c", 0.25, 0.25, 0.25], ["Au", "16e", 0.6242, 0.6242, 0.6242]]}}, "notes_on_the_results": {"notes": ["Another structure of this formula, one built by analogy with a form of YCu₅, in space group P6/mmm, lies 80 meV per atom above the crystal.", "No lower state came from starting with parallel or opposed spins."]}, "run_times": {"relaxation_and_ground_state": ["The learned potential PET-MAD, first guess at the structure, which DFT may not use (6 atoms): 12 s on 4 vCPUs (Intel Xeon).", "Our DFT code, r²SCAN single point, 9 runs: from 5 s (6 atoms, 7×7×7 k-mesh, light settings) to 26 s (12 atoms, 216 k-points, spin-polarised, light settings) on 4 vCPUs (AMD EPYC), summing to 84 s.", "Our DFT code, r²SCAN single point (12 atoms, 256 k-points, spin-polarised, light settings): 11 s on 16 vCPUs (AMD EPYC).", "Our DFT code, r²SCAN relaxation (6 atoms, 7×7×7 k-mesh, 5 steps): 13 s on 4 vCPUs (AMD EPYC).", "Our DFT code, r²SCAN single point with band energies (6 atoms, 7×7×7 k-mesh, bands at 72 k-points): 12 s on 4 vCPUs (AMD EPYC).", "Our DFT code, r²SCAN single point with density of states (6 atoms, 6×6×6 k-mesh, 12×12×12 k-mesh for the density of states): 10 s on 4 vCPUs (AMD EPYC).", "Our DFT code, r²SCAN+SOC single point with density of states (6 atoms, 6×6×6 k-mesh, 12×12×12 k-mesh for the density of states): 13 s on 16 vCPUs (Intel Xeon).", "Together these used 15 vCPU-minutes."]}}